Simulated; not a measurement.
{"formula": "SrAgIrF6", "space_group": "P-31c", "property": "relaxed structure and formation energy", "method": {"name": "r²SCAN", "program": "our DFT code", "known_error": "On oxides and halides in our tests, it missed measured formation enthalpies by 0.07 eV per atom and volumes by 1% on average. Its competing phases and elements may have used any of our builds. Put on one zero, their energies agreed within 0.13 meV per atom in nine of ten, but about one magnetic run in fifty ended in another state."}, "notes": ["A learned potential took the relaxation's first steps, and DFT finished it. No distortion of lower symmetry was looked for, except any that an order of spins or orbitals brings, so the crystal may be unstable against one.", "The values with spin–orbit coupling rest on a further run, with no atom moved. All the others leave it out. In our tests on six compounds, our DFT code and VASP differed by 0.01 eV per atom on average in the coupling's effect on the formation energy.", "The hull is built from a list of measured and predicted phases of these elements, in the same method. Most of those were relaxed by a learned potential and then loosely by DFT, which in a few left the potential's cell as it was.", "In our tests the cohesive energies of 22 transition metals missed by 0.4 eV per atom on average, and a compound carries its elements' errors in proportion.", "The formation energy is relative to fcc Ag, fcc Sr (ferromagnetic in r²SCAN, unlike the real metal; the moments lower that metal by about 8 meV per Sr atom), fcc Ir and F₂ molecules.", "Our list of phases has no other structure of this formula, so none was compared.", "r²SCAN puts Cu's and Ag's filled d levels too high, so such a compound's gap is typically 1 to 2 eV too narrow, and can close.", "With spin–orbit coupling a gap in r²SCAN is usually too narrow, so it needn't be nearer the real one than the gap without."], "caution": "Some of these results are doubtful; see the notes after them.", "values": {"formation_energy_eV_per_atom": -2.329, "energy_above_hull_meV_per_atom": 76, "cohesive_energy_eV_per_atom": 4.22, "band_gap_eV": 2.32, "gap_is_direct": true, "least_direct_gap_eV": 2.32, "density_g_per_cm3": 6.57, "volume_Å3_per_atom": 14.08, "magnetic_order": "none", "formation_energy_with_spin_orbit_eV_per_atom": -2.339, "band_gap_with_spin_orbit_eV": 2.0, "least_direct_gap_with_spin_orbit_eV": 2.0, "dimensions_of_bonding": 3, "is_polar": false, "nearest_neighbours_Å": {"Ir–F": 2.01, "Ag–F": 2.44, "Sr–F": 2.49}, "neighbours": {"Ag": "6 F at 2.44 Å", "Sr": "6 F at 2.49 Å [6 more F at 3.24 Å]", "Ir": "6 F at 2.01 Å [IrF₆ octahedron, angles 79 to 100°]", "F": "1 Ir at 2.01 Å, 1 Ag at 2.44 Å and 1 Sr at 2.49 Å"}, "shortest_distances_of_other_pairs_Å": {"Sr–Ir": 3.65, "Ag–Ag": 3.66}, "lowest_mixture_of_other_formulas": [{"formula": "SrIrF6", "space_group": "P-1", "share_of_atoms": 0.778, "formation_energy_eV_per_atom": -2.683, "structure_is_by_analogy": true}, {"formula": "Ag2F", "space_group": "P-3m1", "share_of_atoms": 0.167, "formation_energy_eV_per_atom": -0.847, "structure_is_from": "the Materials Project"}, {"formula": "SrF2", "space_group": "Fm-3m", "share_of_atoms": 0.042, "formation_energy_eV_per_atom": -4.24, "structure_is_from": "the Materials Project"}, {"formula": "Ir", "share_of_atoms": 0.014}], "energy_above_that_mixture_meV_per_atom": 76}, "structure": {"cell": {"a": 6.322, "c": 7.324}, "sites": [["Ag", "2b", 0, 0, 0], ["Sr", "2c", "1/3", "2/3", 0.25], ["Ir", "2d", "2/3", "1/3", 0.25], ["F", "12i", 0.0542, 0.3839, 0.6206]], "relaxed_in": "r²SCAN", "before_relaxation": {"source": "a calculated one from the Alexandria database", "space_group": "P-31c", "cell": {"a": 6.149, "c": 8.881}, "sites": [["Ag", "2b", 0, 0, 0], ["Sr", "2c", "1/3", "2/3", 0.25], ["Ir", "2d", "2/3", "1/3", 0.25], ["F", "12i", 0.0505, 0.3844, 0.6288]]}}, "notes_on_the_results": {"notes": ["The crystal's relaxation moved far from the starting structure.", "Through its 6 F, Ag shares corners with 6 Sr and 6 Ir. Through its 6 F, Sr shares edges with 3 Ir, and corners with 6 Ag. Through its 6 F, Ir shares edges with 3 Sr, and corners with 6 Ag.", "No moments survive from a start with parallel spins.", "The band gap is direct, at Γ."]}, "run_times": {"relaxation_and_ground_state": ["The learned potential PET-MAD, first guess at the structure, which DFT may not use (18 atoms): 13 s on 4 vCPUs (AMD EPYC).", "Our DFT code, r²SCAN single point, 3 runs (18 atoms): from 9 s (24 k-points) to 15 s (180 k-points) on 4 vCPUs, summing to 38 s.", "Our DFT code, r²SCAN relaxation (18 atoms, 48 k-points, 8 steps): 19 s on 4 vCPUs (AMD EPYC).", "Our DFT code, r²SCAN relaxation (18 atoms, 4×4×4 k-mesh, 2 steps): 7 s on 16 vCPUs (AMD EPYC).", "Our DFT code, r²SCAN single point with band energies (18 atoms, 4×4×4 k-mesh, bands at 54 k-points): 10 s on 16 vCPUs (AMD EPYC).", "Our DFT code, r²SCAN single point with band energies (18 atoms, 4×4×4 k-mesh, bands at 3 k-points): 12 s on 4 vCPUs (AMD EPYC).", "Our DFT code, r²SCAN+SOC single point with band energies, 2 runs (18 atoms, 24 k-points): 12 s (bands at 8 k-points) and 17 s (with a search for the band edges over many further k-points) on 16 vCPUs (AMD EPYC).", "Together these used 18 vCPU-minutes."]}}